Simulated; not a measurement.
{"material": "amorphous Al₆₈Si₃₂ oxynitride with 31% N", "family": "amorphous high-κ oxides", "design": {"base": "Al", "second": "Si", "second_percent": 32, "third": null, "third_percent": 0, "fourth": null, "fourth_percent": 0, "nitrogen": 31}, "nominal_atomic_percent": {"Al": 27.9, "N": 18.28, "O": 40.69, "Si": 13.13}, "method": "The learned potential PET-MAD-S 1.6 cooled 6 melts of about 100 atoms (starting temperature 3300 to 4100 K) at 73 to 91 K/ps, with its pressure corrected to DFT's, to 45% of their starting temperature, and then to 300 K in a few ps. r²SCAN+rVV10 then relaxed each glass's atoms and volume at 0 K. Springs kept the hot anions from pairing. So fast a quench leaves more disorder than a real glass has, and the composition may really crystallise or unmix. VASP then calculated the cells in r²SCAN+rVV10 at one k-point, without spin. A cell counts as relaxed if no force is over 0.15 eV/Å. A learned potential proposes how the ions follow a strain or a field, and directions in which it slides are pinned. That can leave one cell's modulus a fifth too high. The moduli are Voigt's averages, an upper bound. Neighbours are counted within 1.32 times the cation's usual distance to its three nearest anions, and their means are over the cations. The mean bond length averages each kind of bond's median. The formation energy is from the elements' crystals and molecules, whose runs had their own cutoff and k-meshes, with no correction. The electrons' responses are plain r²SCAN's. The spectrum is of independent electrons on a finer mesh, with the empty bands raised by HSE06's shift. Tauc's line is fitted where α is 30,000 to 200,000 per cm, and no gap is given where it ends well below the cells' lowest transitions. The index is at 633 nm, from ε∞ in a finite field, with that spectrum's dispersion.", "check_against_measurements": {"summary": "Against measurements on dense films and bulk glasses of oxides and oxynitrides, this method's mean error, and its root-mean-square error in a change, were: density 1% low and 5% (45 cases); Young's modulus 18% low and 21% (29 cases); index 1% high and 3% (34 cases); dielectric constant κ 3% low and 37% (76 cases); Tauc gap 13% low and 23% (31 cases, and 1 with no value). Over amorphous materials of all sorts, they were 1% high and 2% for 50 bond lengths, and 1% high and 13% for 53 coordination numbers. No formation energy or thermal conductivity was compared.", "properties": {"density": {"bar": "met", "least_change_taken_as_resolved": "12%"}, "Young's modulus": {"bar": "missed, with an error in a change of 21% (23% among films), against a bar of 11% and 64% for predicting no change", "least_change_taken_as_resolved": "26%"}, "refractive index": {"bar": "missed, with an error in a change of 4.1% among films, against a bar of 3.5% and 19% for predicting no change", "least_change_taken_as_resolved": "7%"}, "dielectric constant κ": {"bar": "missed, with an error in a change of 37% (45% among films), against a bar of 15% and 90% for predicting no change", "least_change_taken_as_resolved": "57%"}, "Tauc gap": {"bar": "missed, with an error in a change of 23%, against a bar of 9% and 39% for predicting no change", "least_change_taken_as_resolved": "26%"}, "mean bond length": {"bar": "missed, with an error in a change of 2.7% among films, against a bar of 2% and 22% for predicting no change", "least_change_taken_as_resolved": "4%"}, "mean coordination number": {"bar": "missed, with an error in a change of 13% (15% among films), against a bar of 10% and 69% for predicting no change", "least_change_taken_as_resolved": "17%"}}}, "density_g_per_cm3": {"mean": 3.039, "standard_error": 0.033, "cells": 6}, "youngs_modulus_gpa": {"mean": 172.819, "standard_error": 3.671, "cells": 6}, "refractive_index": {"mean": 1.775, "standard_error": 0.011, "cells": 4}, "static_dielectric_constant": {"mean": 8.432, "standard_error": 0.46, "cells": 4}, "tauc_gap_ev": {"mean": 4.863, "standard_error": 0.175, "cells": 4}, "mean_coordination": {"mean": 4.283, "standard_error": 0.03, "cells": 6}, "mean_bond_length_angstrom": {"mean": 1.794, "standard_error": 0.002, "cells": 6}, "formation_energy_ev_per_atom": {"mean": -2.491, "standard_error": 0.011, "cells": 6}, "reuss_lower_bound_on_youngs_modulus_gpa": 157.405, "neighbours": {"Al": {"N": {"number": 1.44, "median_distance_angstrom": 1.883}, "O": {"number": 2.97, "median_distance_angstrom": 1.82}}, "N": {"Al": {"number": 2.2, "median_distance_angstrom": 1.883}, "Si": {"number": 1.264, "median_distance_angstrom": 1.724}}, "O": {"Al": {"number": 2.037, "median_distance_angstrom": 1.82}, "Si": {"number": 0.727, "median_distance_angstrom": 1.651}}, "Si": {"N": {"number": 1.759, "median_distance_angstrom": 1.724}, "O": {"number": 2.253, "median_distance_angstrom": 1.651}}}, "spectrum": {"note": "Near and below the gap it includes the defect states that so fast a quench leaves.", "photon_energy_ev": [3.9, 4.4, 4.9, 5.4, 5.9, 6.4, 6.9, 7.4, 7.9], "epsilon_2": [0.001, 0.009, 0.035, 0.113, 0.258, 0.408, 0.609, 0.926, 1.333]}, "notes_on_the_results": {"remarks": ["HSE06's highest filled and lowest empty levels at Γ, which may be a defect's, lie 4.18, 4.53, 3.98, 4.48 eV apart in the cells. It puts the six levels on each side of the gap 0.96 eV further apart, on average, than r²SCAN does.", "Tauc's line is fitted to the cells' mean r²SCAN spectrum of independent electrons, raised by that much, where α is 30,000 to 200,000 cm⁻¹. α first reaches 10,000 cm⁻¹ at 5.20 eV and 100,000 cm⁻¹ at 6.90 eV.", "The cells' own indices are 1.756, 1.787, 1.799, 1.759, and those cells' mean density is 3.017 g/cm³."]}, "run_times": ["melt and quench on the learned potential PET-MAD-S 1.6 (with VASP's single points, to correct its pressure), 6 runs (100 to 102 atoms): 5,073 to 8,174 s each on 4 vCPUs (AMD EPYC, Intel Xeon).", "r²SCAN+rVV10 relaxation in VASP, 6 runs (100 to 102 atoms): 206 to 364 s each on 16 vCPUs (AMD EPYC, Intel Xeon).", "r²SCAN response to a field in VASP, 4 runs (100 to 102 atoms): 355 to 837 s each on 16 vCPUs (AMD EPYC, Intel Xeon).", "r²SCAN+rVV10 force constants in VASP, 4 runs (100 to 102 atoms): 348 to 658 s each on 16 vCPUs (AMD EPYC, Intel Xeon).", "r²SCAN+rVV10 elastic constants in VASP, 6 runs (100 to 102 atoms): 504 to 986 s each on 16 vCPUs (AMD EPYC, Intel Xeon).", "HSE06 levels in VASP, 4 runs (100 to 102 atoms): 76 to 143 s each on 16 vCPUs (AMD EPYC, Intel Xeon).", "r²SCAN optical spectrum in VASP, 4 runs (100 to 102 atoms): 231 to 751 s each on 16 vCPUs (AMD EPYC, Intel Xeon)."]}